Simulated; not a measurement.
{"formula": "Gd4Zr3O12", "space_group": "P1", "property": "lattice thermal conductivity", "of": {"temperature_K": 300}, "method": {"name": "the phonons' Boltzmann equation with three-phonon, four-phonon and isotope scattering but none by spins, and wave-like tunnelling between branches, on forces from r²SCAN", "program": "The DFT code, phono3py 4.13 and FourPhonon 1.3, with our own scripts for the force constants", "known_error": "In our test of r²SCAN near 300 K on 44 crystals that are bonded in three dimensions, it lay typically 13% above single crystals' measured values and 50% above polycrystals', and one in ten was off by a factor of 2. None of those was a metal or a magnet, or held hydrogen."}, "notes": ["The crystal is taken as perfectly ordered, and any mixing of its elements on one kind of site, as in a solid solution, would usually lower the conductivity, and greatly if their masses differ widely.", "The conductivity is a mean over directions, for the perfect lattice as it is at 0 K, whether or not that survives to this temperature.", "The force constants were fitted to the forces in 296 randomly displaced supercells, with Born charges found by perturbation theory with PBEsol, on the crystal as relaxed in that.", "The forces are those of the ferrimagnetic state that was calculated, at 0 K. Heat that the spins carry is left out, and so is their scattering of phonons. That scattering would lower the lattice's part, above all where the spins are disordered. In our test at 300 K, MnF₂, MnO and MnTe, and NiO and Fe₂O₃ with a U, came out at 0.7 to 1.4 times their measured conductivities, but Cr₂O₃ at 3.4 times.", "The strongest bonds set the cubic forces' share, which says little of a loosely held atom.", "The carriers' medians are weighted by the heat that each mode carries, and that of the free path needn't be the product of the other two. These medians follow whichever modes still carry the heat, so more scattering can raise them.", "Branches are counted from the lowest at each wavevector.", "The phonons' mesh has 343 wavevectors, and a listed mode's share of the heat is that of all its equivalent wavevectors together. The modes nearest Γ also stand for the longer waves that the mesh misses, so their shares, and those of the lowest frequencies, depend on the mesh.", "Tunnelling between branches is in the conductivity, and is left out of the shares of the heat and of the medians.", "An element's sites are numbered in the order in which the structure lists them.", "The heat capacity and the diffusivity too are the vibrations' alone.", "Wavevectors q are in the reciprocal axes of the conventional cell.", "The remaining notes are on the crystal's structure and ground state.", "The gap in r²SCAN is typically 20 to 30% too narrow, by our tests.", "r²SCAN can choose the wrong magnetic order, or give one to a crystal that really has none."], "caution": "The crystal's structure or ground state is in some doubt; see the notes after the results.", "structure": {"cell": {"a": 6.436, "b": 6.451, "c": 6.45, "alpha": 98.64, "beta": 99.85, "gamma": 99.16}, "sites": [["Gd", "1a", 0, 0, 0], ["Gd", "1a", 0.0926, 0.558, 0.254], ["Gd", "1a", 0.5329, 0.3015, 0.1723], ["Gd", "1a", 0.6974, 0.8347, 0.4734], ["Zr", "1a", 0.2514, 0.0898, 0.5564], ["Zr", "1a", 0.3866, 0.6921, 0.8578], ["Zr", "1a", 0.7775, 0.3944, 0.7242], ["O", "1a", 0.0728, 0.6033, 0.895], ["O", "1a", 0.2147, 0.2568, 0.302], ["O", "1a", 0.322, 0.7774, 0.5518], ["O", "1a", 0.3385, 0.0048, 0.9349], ["O", "1a", 0.4441, 0.3763, 0.7714], ["O", "1a", 0.4631, 0.6404, 0.1716], ["O", "1a", 0.5698, 0.1387, 0.4783], ["O", "1a", 0.7074, 0.7452, 0.8079], ["O", "1a", 0.8141, 0.5067, 0.4468], ["O", "1a", 0.8194, 0.2851, 0.0212], ["O", "1a", 0.9794, 0.1396, 0.6794], ["O", "1a", 0.988, 0.8807, 0.3076]], "relaxed_in": "r²SCAN", "starting_structure": "a guess, made by putting other elements into another crystal's structure, and relaxing or resizing it with learned potentials"}, "values": {"conductivity_W_per_m_K": 2.4, "conductivity_by_axis_W_per_m_K": {"a": 2.8, "b": 2.3, "c": 2.1}, "principal_conductivities_W_per_m_K": [2.0, 2.4, 2.8], "isotopically_pure_conductivity_W_per_m_K": 2.4, "conductivity_in_100_nm_grains_W_per_m_K": 1.8, "conductivity_by_axis_within_one_100_nm_grain_W_per_m_K": {"a": 2.0, "b": 1.8, "c": 1.6}, "frequency_below_which_heat_is_carried_in_100_nm_grains_cm-1": {"50%": 58, "90%": 218}, "percent_of_heat_by_the_lowest_three_branches_in_100_nm_grains": 75, "lattice_thermal_diffusivity_mm2_per_s": 0.98, "isochoric_heat_capacity_MJ_per_m3_K": 2.46, "heat_carriers": {"median_free_path_nm": 28, "median_speed_km_per_s": 3.1, "median_lifetime_ps": 7.8, "percent_of_heat_capacity_that_carries_half_the_heat": 0.32}, "frequency_below_which_heat_is_carried_cm-1": {"50%": 49, "90%": 146}, "percent_of_heat_by_frequency_cm-1": {"0 to 50": 51, "50 to 100": 33, "100 to 150": 6, "150 to 200": 3, "200 to 250": 1, "250 to 300": 1, "over 300": 5}, "percent_of_heat_by_branch": {"1": 19, "2": 45, "3": 18, "4": 1, "5": 1, "6": 1, "7 to 57": 14}, "modes_that_carry_the_most_heat": [{"branch": 3, "at": "q = (1/7, 0, 0)", "equivalent_wavevectors": 2, "frequency_cm-1": 48, "speed_km_per_s": 5.9, "lifetime_ps": 17, "percent_of_heat": 5.3}, {"branch": 1, "at": "q = (1/7, 0, 0)", "equivalent_wavevectors": 2, "frequency_cm-1": 25, "speed_km_per_s": 3.2, "lifetime_ps": 43, "percent_of_heat": 4.2}, {"branch": 2, "at": "q = (0, 0, 1/7)", "equivalent_wavevectors": 2, "frequency_cm-1": 26, "speed_km_per_s": 3.4, "lifetime_ps": 38, "percent_of_heat": 4.0}, {"branch": 2, "at": "q = (1/7, 0, −1/7)", "equivalent_wavevectors": 2, "frequency_cm-1": 33, "speed_km_per_s": 3.3, "lifetime_ps": 38, "percent_of_heat": 3.7}, {"branch": 2, "at": "q = (1/7, 0, 0)", "equivalent_wavevectors": 2, "frequency_cm-1": 27, "speed_km_per_s": 3.5, "lifetime_ps": 33, "percent_of_heat": 3.7}, {"branch": 2, "at": "q = (0, 1/7, −1/7)", "equivalent_wavevectors": 2, "frequency_cm-1": 33, "speed_km_per_s": 3.2, "lifetime_ps": 36, "percent_of_heat": 3.4}, {"branch": 1, "at": "q = (0, 1/7, 0)", "equivalent_wavevectors": 2, "frequency_cm-1": 25, "speed_km_per_s": 3.3, "lifetime_ps": 31, "percent_of_heat": 3.1}, {"branch": 2, "at": "q = (0, 1/7, 0)", "equivalent_wavevectors": 2, "frequency_cm-1": 26, "speed_km_per_s": 3.4, "lifetime_ps": 28, "percent_of_heat": 3.0}], "heat_capacity_weighted_anharmonic_linewidth_percent_of_frequency": 3.6, "cubic_forces_at_classical_thermal_displacements_percent_of_harmonic": 14, "four_phonon_percent_of_heat_carrying_phonons_scattering": 12, "tunnelling_percent_of_conductivity": 24}, "ground_state": {"method": "r²SCAN", "program": "dft", "energy_above_hull_meV_per_atom": 10, "magnetic_order": "ferrimagnetic"}, "notes_on_the_results": {"notes": ["The direction of the lowest principal value lies 31° from c.", "The conductivity would be 12% higher without four-phonon scattering, and unchanged in the relaxation-time approximation.", "Our own correction for the longest sound waves, which phono3py's mesh samples poorly, gives 16% of the conductivity.", "The grains' walls are taken to scatter every phonon. The conductivity in grains includes 0.57 W/(m K) of tunnelling, which was calculated again with the walls' scattering added to the modes' widths. The values by axis within one grain include tunnelling.", "Tunnelling isn't calculated again for the mean values without four-phonon scattering and with one isotope of each element, but is held at 0.57 W/(m K).", "By the fitted force constants, the lowest optical mode at Γ is 91 cm⁻¹, with 54% of its kinetic energy on Gd (27% on Gd3 and 22% on Gd1), 31% on Zr (15% on Zr1 and 14% on Zr3) and 15% on O; and the lowest mode of the waves that double the cell, at q = (1/2, 0, 1/2), is 53 cm⁻¹, with 61% of its kinetic energy on Gd (25% on Gd3 and 22% on Gd1), 21% on O and 18% on Zr (12% on Zr1). A mode can be low because its atoms are heavy, so these shares needn't show which atom is held most loosely.", "A separate calculation of its harmonic spectrum, by frozen waves, found no imaginary mode at its own wavevectors.", "The remaining notes are on the crystal's structure and ground state.", "The crystal lies 10 meV per atom above another structure of this formula, one built by analogy with a form of Y₄Zr₃O₁₂, in space group P-1.", "Its opposed Gd moments are equal, as in an antiferromagnet, and it counts as ferrimagnetic only because no symmetry relates their sites."]}, "run_times": {"this_property": ["Drawing of randomly displaced supercells: 6 s on 4 vCPUs (AMD EPYC).", "r²SCAN single point, 300 runs (spin-polarised): from 14 s (57 atoms, 4 k-points) to 98 s (95 atoms, 2×2×2 k-mesh) on 16 vCPUs (AMD EPYC), summing to 2.4 h.", "PBEsol single point (19 atoms, 48 k-points, spin-polarised): 43 s on 4 vCPUs (AMD EPYC).", "PBEsol single point (19 atoms, 168 k-points, spin-polarised): 73 s on 16 vCPUs (Intel Xeon).", "PBEsol relaxation (19 atoms, 48 k-points, spin-polarised, 6 steps): 29 s on 16 vCPUs (AMD EPYC).", "PBEsol single point with band energies, 3 runs (19 atoms, 168 k-points, spin-polarised): from 48 s (bands at 82 k-points) to 91 s (bands at 157 k-points) on 16 vCPUs (AMD EPYC), summing to 3.3 min.", "PBEsol DFPT permittivity and Born charges with their ground state (19 atoms, 48 k-points, 4×4×4 k-mesh for the field's response in a reduced basis, spin-polarised): 3.6 min on 16 vCPUs (AMD EPYC).", "phono3py and FourPhonon, phonon Boltzmann transport with three-phonon scattering and randomly sampled four-phonon processes, after a fit of force constants to given forces (19 atoms, 343 three-phonon q-points): 31 min on 32 vCPUs (AMD EPYC).", "Together these used 57 vCPU-hours."]}}